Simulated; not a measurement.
{"property": "core-level binding energies and their shifts (XPS)", "surface": "W(110), with half a layer of O in threefold hollows (2×1)", "species": "What this step leaves on the surface.", "step": "Dissociative adsorption, on W(110), with half a layer of O in threefold hollows (2×1): ZnEt₂ dissociates at its bond to Et", "equation": "ZnEt₂ → ZnEt* + Et*", "notation": "A star marks what is bound to the surface. Et is ethyl.", "molecules": ["ZnEt₂, diethylzinc (DEZ)"], "structure_from": "r²SCAN+rVV10 in our DFT code relaxed it, after a search with a learned potential. In that functional the step's energy is -2.12 eV, where a negative one is downhill. That doesn't show that the step occurs, and the product may have lower forms.", "series": ["Core levels after a step on several surfaces: ZnEt₂ dissociates at its bond to Et, changing the surface"], "slab": "The slab was cut from the bulk crystal, with 4 atomic layers. The lowest 2 are held at the bulk's places. Here its cell has 64 W, 8 O, Zn, 4 C and 10 H in all, on 1.13 nm², which makes 0.88 of the added species per nm².", "definition": "A binding energy is the energy that takes one electron out of that atom's core shell, with the other electrons relaxed and the nuclei held, as in the main line of an X-ray photoelectron spectrum (XPS). It counts from the Fermi level. For a shift from a gas, the clean face's work function is added. A shift is this line less the other, so that a positive one is a higher binding energy. Its initial-state part is the change in the depth of the shell's Kohn–Sham level without a hole, and its final-state part is the rest, which is negative where the hole is better screened. Satellites, multiplets and vibrations are left out.", "method": "Plane-wave PAW DFT in VASP 6.6.1, in r²SCAN, RPBE and PBEsol, all on that one structure, with a cutoff of 450 eV, real-space projectors, Gaussian smearing of 0.15 eV, a Γ-centred 3×3 mesh, and the Coulomb kernel cut off across the vacuum. The PAW files are W_sv_GW, O, Zn, C and H. Each energy is the difference of two self-consistent total energies, with and without the hole (ΔSCF). The hole is spherical and has no spin, and the rest of the core is frozen. The runs have no spin. The electron goes to the Fermi level. Our own classical correction, for a charge and its mirror image with the calculated dipole, takes out the repulsion of the hole's periodic images. Charges are Bader's, from critic2, and count the hole's own. They're only a rough guide to a shift, since a hole makes its atom's basin swell, and the border between two atoms of one element moves easily. So a species' gain of Bader electrons overstates what the hole draws from the slab, most of all where its atom is bonded to the surface. A bond here is a distance within about 0.4 Å of the sum of two covalent radii.", "scale": "The calculation gives only differences, so each functional is made to match one measured line of each element, which no shift depends on: Zn 2p3/2 at 1021.8 eV from the Fermi level in zinc (as given by the X-Ray Data Booklet); C 1s at 290.84 eV in CH4 gas (as given by Wang and Chong, 2025); W 4f7/2 at 31.4 eV from the Fermi level in tungsten (as given by the X-Ray Data Booklet).", "known_errors": "Our lab check was on faces of metals, clean and with atoms or small molecules. r²SCAN missed 19 measured shifts of the substrate's own top atoms by 0.07 eV on average, or 20% of their mean size (RPBE by 0.06 eV and PBEsol by 0.06 eV), and by 0.1 at most, and had the right sign in 15 of the 15 of 0.2 eV or more. It missed 34 binding energies by 0.20 eV on average, or 0.05% (RPBE by 0.26 eV and PBEsol by 0.27 eV), and by 0.7 at most. In a change of those from one species or surface to another it missed by 0.29 eV, or 23% of the changes' mean size. That met our own marks. It had no case like this one, with such a species on this sort of substrate, so these values' errors may be larger. The scale of Zn is set in a metallic crystal, and carries over to other materials less well. On such scales r²SCAN's binding energies of gases were off from measurements by -0.1 to +0.1 eV for Sn, -1.2 to -0.3 eV for Ti, -1.1 to -0.3 eV for Cr, +0.3 to +0.4 eV for Fe and +0.2 to +0.9 eV for Co (at most 0.3%), and no other element was tested. A distance between such a line and another element's has that error too, and shifts between like compounds should be surer. On the molecules by which we chose the PAW files, r²SCAN's shifts differed on average from those of all-electron PySCF, whose whole core relaxes, by 0.14 eV for Zn (6%; 3 molecules; 0.29 eV in the final-state part alone), 0.05 eV for C (1%; 10 molecules; 0.03 eV in the final-state part alone) and 0.07 eV for W (1%; 4 molecules; 0.03 eV in the final-state part alone). In tests on Al, Cu or Ru, a line moved by 0.02 eV on average and 0.07 at most with the holes twice as far apart, at the same coverage (6 holes, in PBEsol); by 0.01 eV on average and 0.02 at most with a finer k-mesh (6 holes, in PBEsol); by 0.04 eV on average and 0.14 at most with a cutoff of 600 eV and exact projectors (6 holes, in r²SCAN). At the top of a tall species the holes' distance moved one by 0.11 eV. No thicker slab of a metal was tested. No shift of a surface species from a free molecule was checked against measurements, and such a one also has the error of the face's vacuum level. The lines are for this coverage, and include the field of the species in the other cells. In three PBEsol tests outside metals, a quarter of the coverage moved a line by 0.14 to 0.37 eV, or 14 to 27% of the species' change to the vacuum level. A line also depends on its structure: bonds 0.02 Å shorter moved one molecule's Hf 4f by 0.22 eV.", "substrate": {"about": "Its own lines are of a hole in a supercell of 64 atoms of the bulk crystal, at the slab's calculated lattice. The scales' crystals have lattices of their own, so even a pure metal's line can differ a little from the one that sets its scale.", "binding_energy_eV": {"W 4f7/2": {"r²SCAN": 31.39, "RPBE": 31.39, "PBEsol": 31.39}}, "clean_face's_work_function_eV": {"r²SCAN": 5.08, "RPBE": 4.87, "PBEsol": 5.15}, "work_function_with_the_species_in_r²SCAN_eV": 4.71}, "lines": [{"line": "Zn 2p3/2", "atom": "Zn1", "which_is": "Zn in C2H5Zn, bonded to C, and to 3 W of the surface", "atoms_like_it_with_itself": 1, "bond_lengths_ang": {"C": [1.95], "surface W": [2.76, 2.79, 2.81]}, "height_over_the_clean_face's_outermost_heavy_atom_ang": 1.1, "binding_energy_eV": {"r²SCAN": 1021.37, "RPBE": 1021.38, "PBEsol": 1021.35}, "shifts": [{"from": "free ZnEt2's Zn bonded to 2 C", "eV": {"r²SCAN": -1.96, "RPBE": -2.03, "PBEsol": -1.87}, "initial-state_part_in_r²SCAN_eV": 1.12, "final-state_part_in_r²SCAN_eV": -3.08}], "in_r²SCAN": {"bader_charge_without_and_with_the_hole_e": [0.43, 0.68], "species'_gain_of_bader_electrons_with_the_hole": 0.79, "correction_for_the_hole's_images_already_included_eV": -0.01}}, {"line": "C 1s", "atom": "C2", "which_is": "C in C2H5, bonded to 2 H and C, and to 2 W of the surface", "atoms_like_it_with_itself": 1, "bond_lengths_ang": {"H": [1.1, 1.11], "C": [1.54], "surface W": [2.26, 2.51]}, "height_over_the_clean_face's_outermost_heavy_atom_ang": 0.9, "binding_energy_eV": {"r²SCAN": 283.69, "RPBE": 283.78, "PBEsol": 283.86}, "shifts": [{"from": "free ZnEt2's C bonded to 2 H, C and Zn", "eV": {"r²SCAN": -0.68, "RPBE": -0.78, "PBEsol": -0.61}, "initial-state_part_in_r²SCAN_eV": 1.97, "final-state_part_in_r²SCAN_eV": -2.65}], "in_r²SCAN": {"bader_charge_without_and_with_the_hole_e": [-0.43, -1.19], "species'_gain_of_bader_electrons_with_the_hole": 0.6, "correction_for_the_hole's_images_already_included_eV": -0.01}}, {"line": "C 1s", "atom": "C3", "which_is": "C in C2H5Zn, bonded to 2 H, C and Zn", "atoms_like_it_with_itself": 1, "bond_lengths_ang": {"H": [1.09, 1.09], "C": [1.53], "Zn": [1.95]}, "height_over_the_clean_face's_outermost_heavy_atom_ang": 3.0, "binding_energy_eV": {"r²SCAN": 283.14, "RPBE": 283.28, "PBEsol": 283.33}, "shifts": [{"from": "free ZnEt2's C bonded to 2 H, C and Zn", "eV": {"r²SCAN": -1.23, "RPBE": -1.28, "PBEsol": -1.14}, "initial-state_part_in_r²SCAN_eV": 0.77, "final-state_part_in_r²SCAN_eV": -2.0}], "in_r²SCAN": {"bader_charge_without_and_with_the_hole_e": [-0.31, -1.12], "species'_gain_of_bader_electrons_with_the_hole": 0.63, "correction_for_the_hole's_images_already_included_eV": -0.18}}, {"line": "C 1s", "atom": "C4", "which_is": "C in C2H5, bonded to 3 H and C", "atoms_like_it_with_itself": 1, "bond_lengths_ang": {"H": [1.09, 1.09, 1.09], "C": [1.54]}, "height_over_the_clean_face's_outermost_heavy_atom_ang": 1.9, "binding_energy_eV": {"r²SCAN": 284.13, "RPBE": 284.2, "PBEsol": 284.16}, "shifts": [{"from": "free ZnEt2's C bonded to 3 H and C", "eV": {"r²SCAN": -1.16, "RPBE": -1.26, "PBEsol": -1.11}, "initial-state_part_in_r²SCAN_eV": 1.11, "final-state_part_in_r²SCAN_eV": -2.27}], "in_r²SCAN": {"bader_charge_without_and_with_the_hole_e": [-0.01, -1.12], "species'_gain_of_bader_electrons_with_the_hole": 0.48, "correction_for_the_hole's_images_already_included_eV": -0.06}}, {"line": "C 1s", "atom": "C5", "which_is": "C in C2H5Zn, bonded to 3 H and C", "atoms_like_it_with_itself": 1, "bond_lengths_ang": {"H": [1.09, 1.09, 1.1], "C": [1.53]}, "height_over_the_clean_face's_outermost_heavy_atom_ang": 3.3, "binding_energy_eV": {"r²SCAN": 284.24, "RPBE": 284.37, "PBEsol": 284.3}, "shifts": [{"from": "free ZnEt2's C bonded to 3 H and C", "eV": {"r²SCAN": -1.05, "RPBE": -1.08, "PBEsol": -0.96}, "initial-state_part_in_r²SCAN_eV": 0.48, "final-state_part_in_r²SCAN_eV": -1.53}], "in_r²SCAN": {"bader_charge_without_and_with_the_hole_e": [0.01, -1.09], "species'_gain_of_bader_electrons_with_the_hole": 0.48, "correction_for_the_hole's_images_already_included_eV": -0.29}}, {"line": "W 4f7/2", "atom": "W6", "which_is": "surface W bonded to O and 10 W, and to Zn of the species", "atoms_like_it_with_itself": 2, "bond_lengths_ang": {"O": [2.08], "W": "2.64 to 3.22", "species Zn": [2.81]}, "height_over_the_clean_face's_outermost_heavy_atom_ang": -1.2, "binding_energy_eV": {"r²SCAN": 31.38, "RPBE": 31.36, "PBEsol": 31.37}, "shifts": [{"from": "the substrate's own line", "eV": {"r²SCAN": -0.02, "RPBE": -0.03, "PBEsol": -0.02}, "initial-state_part_in_r²SCAN_eV": 0.14, "final-state_part_in_r²SCAN_eV": -0.16}], "in_r²SCAN": {"bader_charge_without_and_with_the_hole_e": [0.33, -0.24], "range_of_the_like_atoms'_initial-state_shifts_from_this_one_eV": [0.0, 0.09], "correction_for_the_hole's_images_already_included_eV": 0.0}}, {"line": "W 4f7/2", "atom": "W7", "which_is": "surface W bonded to O and 10 W, and to C of the species", "atoms_like_it_with_itself": 1, "bond_lengths_ang": {"O": [2.08], "W": "2.61 to 3.26", "species C": [2.26]}, "height_over_the_clean_face's_outermost_heavy_atom_ang": -1.1, "binding_energy_eV": {"r²SCAN": 31.59, "RPBE": 31.56, "PBEsol": 31.56}, "shifts": [{"from": "the substrate's own line", "eV": {"r²SCAN": 0.2, "RPBE": 0.17, "PBEsol": 0.17}, "initial-state_part_in_r²SCAN_eV": 0.29, "final-state_part_in_r²SCAN_eV": -0.09}], "in_r²SCAN": {"bader_charge_without_and_with_the_hole_e": [0.63, 0.07], "correction_for_the_hole's_images_already_included_eV": 0.0}}, {"line": "W 4f7/2", "atom": "W8", "which_is": "surface W bonded to 2 O and 10 W, and to Zn of the species", "atoms_like_it_with_itself": 1, "bond_lengths_ang": {"O": [2.05, 2.09], "W": "2.64 to 3.22", "species Zn": [2.79]}, "height_over_the_clean_face's_outermost_heavy_atom_ang": -1.2, "binding_energy_eV": {"r²SCAN": 31.71, "RPBE": 31.68, "PBEsol": 31.67}, "shifts": [{"from": "the substrate's own line", "eV": {"r²SCAN": 0.32, "RPBE": 0.28, "PBEsol": 0.28}, "initial-state_part_in_r²SCAN_eV": 0.41, "final-state_part_in_r²SCAN_eV": -0.09}], "in_r²SCAN": {"bader_charge_without_and_with_the_hole_e": [0.61, 0.04], "correction_for_the_hole's_images_already_included_eV": 0.0}}, {"line": "W 4f7/2", "atom": "W9", "which_is": "surface W bonded to 2 O and 10 W, and to C of the species", "atoms_like_it_with_itself": 1, "bond_lengths_ang": {"O": [2.06, 2.11], "W": "2.61 to 3.20", "species C": [2.51]}, "height_over_the_clean_face's_outermost_heavy_atom_ang": -1.1, "binding_energy_eV": {"r²SCAN": 31.88, "RPBE": 31.85, "PBEsol": 31.85}, "shifts": [{"from": "the substrate's own line", "eV": {"r²SCAN": 0.49, "RPBE": 0.46, "PBEsol": 0.46}, "initial-state_part_in_r²SCAN_eV": 0.58, "final-state_part_in_r²SCAN_eV": -0.09}], "in_r²SCAN": {"bader_charge_without_and_with_the_hole_e": [0.76, 0.2], "correction_for_the_hole's_images_already_included_eV": 0.0}}], "agreement_of_the_functionals": {"shifts_whose_sign_they_agree_on": 8, "shifts_whose_sign_they_disagree_on": 0, "other_shifts_within_0.1_eV_of_zero_in_one_or_more": 1, "their_mean_span": "0.10 eV, or 12% of the shifts' mean size"}, "clean_face's_top_atoms'_binding_energies_in_r²SCAN_eV": ["W bonded to 2 O and 10 W, 1.1 Å deep: 31.77", "W bonded to O and 10 W, 1.2 Å deep: 31.50", "W bonded to 14 W, 3.4 Å deep: 31.40"], "structure": {"about": "In Å, with z along the outward normal. The atoms with lines are numbered, and the rest of the species and the slab's nearest atoms follow.", "cell_ang": [[10.951, 0.0, 0.0], [-3.65, 10.325, 0.0], [0.0, 0.0, 23.0]], "atoms": ["Zn1 0.00 0.00 0.00", "C2 -1.60 4.57 -0.20", "C3 -0.33 0.17 1.91", "C4 -0.99 3.59 0.82", "C5 -1.80 -0.02 2.26", "W6 0.42 1.63 -2.25", "W7 -0.49 4.14 -2.13", "W8 -1.30 -1.10 -2.21", "W9 -3.10 4.09 -2.15", "H -1.18 3.94 1.83", "H -1.44 2.60 0.71", "H 0.09 3.48 0.71", "H -1.33 5.60 0.08", "H -2.68 4.55 -0.01", "H -2.17 -1.00 1.94", "H -1.97 0.06 3.34", "H -2.44 0.73 1.78", "H 0.04 1.15 2.23", "H 0.29 -0.59 2.41", "O -2.69 -0.16 -1.04", "O -4.57 5.02 -1.05", "O 1.89 2.43 -1.03", "O 1.02 5.05 -1.02", "O -1.80 -2.76 -1.04", "O -3.62 2.39 -1.03", "W -1.40 6.79 -2.24", "W 1.34 -0.98 -2.21", "W -2.21 1.49 -2.20", "W 1.43 2.83 -4.41", "O 0.06 7.60 -1.05", "W -2.22 -2.35 -4.42", "W -0.40 0.24 -4.45", "W -0.39 -3.66 -2.20", "W -2.22 5.39 -4.42", "W -4.05 2.81 -4.42", "W -1.32 2.83 -4.43", "W 0.52 5.40 -4.40", "W -4.13 -0.97 -2.25", "W 2.36 4.08 -2.20", "W 3.27 1.50 -2.20", "W -5.96 4.19 -2.25", "O 2.81 -0.15 -1.03", "W -3.22 -3.55 -2.26"]}, "run_times": ["the ground state of a slab in VASP, in PBEsol and then RPBE and then r²SCAN (87 atoms): 4,315 s on 16 vCPUs (Intel Xeon).", "a core hole of a slab in VASP, in PBEsol and then RPBE and then r²SCAN, 9 runs (87 atoms): 3,778 to 8,144 s each on 16 vCPUs (Intel Xeon)."]}